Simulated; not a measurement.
{"material": "amorphous Si₈₅O₉H₆ at 2.171 g/cm³", "nominal_atomic_percent": {"H": 6.0, "O": 9.0, "Si": 85.0}, "how_its_cells_were_made": "Learned potentials (NEPs) cooled 6 melts of about 102 atoms (starting temperature 2600 to 3100 K) at 6.2 to 25 K/ps, at the stated density. Of several coolings of each, the amorphous one of lowest energy was annealed by the learned potential PET-MAD. The amorphous ones were 4 from NEP89 and 2 from the NEP fitted to PBEsol. VASP, in r²SCAN+rVV10 without spin, then relaxed each glass's atoms at 0 K. Springs hindered gas molecules from forming while it was hot, and O from bonding to C or H. The density is an input. So fast a quench leaves far more dangling bonds than a real film has, and the composition may really crystallise or unmix.", "cell": "Number 1 of 6. One cell's values scatter about the glass's.", "atoms_in_the_cell": {"H": 6, "O": 9, "Si": 87}, "structure": {"method": "A learned potential's quench, last relaxed in r²SCAN+rVV10 by our DFT code.", "cubic_cell_side_angstrom": 12.565, "positions_angstrom": {"H": [[8.6, 2.93, 10.1], [4.09, 6.53, 1.39], [9.19, 10.87, 12.44], [8.45, 0.49, 8.28], [5.1, 3.49, 2.98], [2.92, 4.71, 2.59]], "O": [[10.09, 1.38, 6.88], [10.76, 3.91, 7.22], [9.29, 3.4, 5.21], [6.27, 1.8, 8.6], [5.74, 3.5, 6.55], [5.66, 7.28, 5.72], [1.47, 11.28, 9.19], [6.36, 4.34, 8.92], [8.23, 3.16, 7.54]], "Si": [[11.2, 11.06, 1.75], [3.27, 2.8, 9.65], [0.69, 7.53, 10.19], [1.52, 6.05, 0.14], [1.4, 0.43, 3.84], [5.49, 8.72, 6.55], [12.55, 12.01, 9.01], [6.64, 1.24, 4.45], [9.12, 3.01, 11.5], [5.66, 1.97, 0.67], [3.63, 8.76, 3.56], [8.57, 2.52, 4.01], [7.12, 10.27, 5.78], [8.02, 7.89, 9.61], [3.44, 9.72, 5.77], [11.84, 5.08, 6.8], [8.98, 11.71, 2.52], [4.08, 6.49, 9.12], [8.26, 4.26, 2.39], [3.53, 0.63, 10.52], [4.91, 11.85, 1.57], [3.05, 2.18, 0.76], [1.93, 0.64, 6.16], [2.56, 2.6, 7.32], [10.98, 10.5, 9.98], [0.51, 10.87, 3.2], [9.33, 10.37, 6.61], [9.32, 11.68, 11.18], [1.6, 0.54, 12.05], [0.06, 11.92, 6.73], [5.36, 0.12, 11.89], [11.52, 8.89, 0.87], [0.78, 7.9, 7.85], [4.9, 6.81, 4.3], [1.93, 10.68, 12.2], [12.11, 1.65, 2.94], [0.02, 9.09, 4.62], [1.17, 4.39, 7.91], [6.97, 0.32, 8.39], [10.51, 1.14, 11.7], [0.64, 5.22, 4.69], [5.97, 9.61, 10.7], [7.14, 6.31, 3.05], [7.0, 11.71, 10.47], [6.11, 8.77, 0.36], [4.2, 3.42, 5.89], [8.83, 7.95, 3.74], [9.94, 7.46, 1.76], [6.66, 3.19, 7.85], [10.08, 0.73, 3.83], [10.25, 5.04, 11.85], [4.69, 2.35, 3.88], [12.55, 1.38, 10.41], [5.0, 4.51, 9.86], [1.14, 9.76, 6.52], [7.63, 9.98, 3.5], [3.12, 11.4, 9.04], [12.44, 4.03, 2.71], [9.84, 8.99, 8.55], [3.37, 0.85, 2.63], [2.11, 9.74, 1.82], [2.99, 7.4, 10.97], [3.08, 5.41, 5.26], [10.43, 12.52, 6.05], [0.88, 7.77, 1.6], [11.13, 7.33, 7.25], [2.48, 6.29, 7.4], [10.41, 8.61, 5.39], [5.5, 9.78, 2.39], [12.5, 5.44, 11.1], [7.27, 3.57, 0.36], [6.11, 12.3, 6.28], [5.85, 8.05, 8.81], [9.6, 2.93, 6.73], [8.23, 6.33, 11.33], [3.79, 11.83, 6.69], [6.15, 5.25, 11.76], [7.8, 7.3, 0.89], [1.29, 7.32, 3.83], [4.71, 6.91, 0.08], [12.01, 0.54, 0.85], [1.99, 4.2, 1.52], [6.83, 0.44, 2.23], [10.43, 5.12, 1.68], [12.5, 9.42, 11.4], [0.99, 3.55, 10.05], [3.56, 9.77, 10.69]]}}, "density": {"method": "It's an input.", "g_per_cm3": 2.17}, "pressure": {"method": "The static pressure at that density, in r²SCAN+rVV10 by our DFT code.", "known_error": "It was within 1.5 GPa of VASP's in 19 films. It depends on the quench, and isn't a prediction of a deposited film's stress.", "gpa": -1.6}, "thermal_conductivity": {"method": "Calculated by the harmonic theory of Allen and Feldman, in r²SCAN+rVV10 without spin, by our plane-wave PAW DFT code. That relaxed the cell's atoms again at its volume, to 0.003 eV/Å, and found its force constants by perturbation theory, at 500 eV and the k-point (¼, ¼, ¼). They were interpolated to 4×4×4 wavevectors. The long-ranged forces of the Born charges are left out in this cell, where the filled and empty levels at that k-point, which may be a defect's, lie within 0.5 eV, and the levels there are smeared by 0.05 eV. A mode's diffusivity sums its couplings to the others by the heat flux, and we gave that sum's delta function a Gaussian's standard deviation of 1.1 meV, which is four spacings of the lower half of the modes. The modes have Bose–Einstein statistics, and the structure is frozen at every temperature. Anharmonicity, the long free paths of sound waves, any electrons' heat and a film's interfaces are left out.", "known_error": "It failed its check, and can read far too low. For 17 films of silicon nitride, silicon and carbon at room temperature, it gave a median 0.7 of the measured value, and 0.4 to 1.0 for eight in ten. It told them apart no better than one constant does. Hydrogenated silicon came out at a third of the measured value, and a bulk diamond-like carbon at under a tenth. Three carbon films read 0.8 to 1.5 at room temperature, and 0.4 to 0.9 at 100 K.", "cautions": ["Some of these results are doubtful; see the notes after them."], "at_300_k_w_per_m_k": 0.677, "along_x_y_and_z_at_300_k_w_per_m_k": [0.759, 0.675, 0.597], "by_temperature_w_per_m_k": {"100 K": 0.417, "150 K": 0.541, "200 K": 0.611, "250 K": 0.652, "300 K": 0.677, "400 K": 0.705, "500 K": 0.718, "600 K": 0.726}, "notes_on_the_results": {"cautions": ["In this cell, halving or doubling the Gaussian changes the value at 100 K by 11%."]}}, "run_times": ["r²SCAN+rVV10 relaxation, perturbation theory and Allen–Feldman sums in our DFT code (102 atoms): 1,623 s on 16 vCPUs (AMD EPYC)."]}